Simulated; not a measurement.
{"formula": "Cr3O4", "space_group": "I4_1/amd", "property": "magnetic ground state among collinear orders", "method": {"name": "r²SCAN+U (U = 1 eV on Cr)", "program": "dft", "known_error": "On oxides and halides with a U in our tests, it told rightly whether a magnet has a net moment or is an antiferromagnet in 158 of 184, missed measured ordered moments by 0.3 μB on average, and gave an order to 10 of 11 that really have none. Its competing phases and elements may have used any of our builds. Put on one zero, their energies agreed within 0.13 meV per atom in nine of ten, but about one magnetic run in fifty ended in another state."}, "notes": ["The moments are spins alone, and a site's is that within a sphere whose radius is about 0.4 of its atom's shortest bond.", "A label such as Cr1 counts that element's sites, in the structure's order.", "In our tests on oxides, the gap in r²SCAN with a U missed measured ones by 0.5 eV on average, and was about as often too wide as too narrow."], "caution": "Some of these results are doubtful; see the notes after them.", "structure": {"origin_choice": 2, "cell": {"a": 6.201, "c": 7.571}, "sites": [["Cr", "4a", 0, 0.75, 0.125], ["Cr", "8d", 0, 0, 0.5], ["O", "16h", 0, 0.0443, 0.2391]], "relaxed_in": "r²SCAN+U (U = 1 eV on Cr)", "starting_structure": "a calculated one from the Open Quantum Materials Database"}, "values": {"magnetic_order": "antiferromagnetic", "kind_of_order_is_decided_in_this_method": false, "net_moment_μB_per_formula_unit": 0.0, "site_moments_μB": {"Cr1": [3.02, -3.02], "Cr2": [2.43, -2.43]}, "list_of_orders": [{"order": "the ground state's order (spins opposed in all of the Cr2–Cr2 pairs at 2.91 Å, none at 3.10 Å and all of the Cr1–Cr1 pairs at 3.65 Å)", "energy_meV_per_magnetic_atom": -22}, {"order": "spins opposed in all of the Cr2–Cr2 pairs at 2.91 Å, none at 3.10 Å and none of the Cr1–Cr1 pairs at 3.65 Å", "energy_meV_per_magnetic_atom": -15.6}, {"order": "spins opposed in half of the Cr2–Cr2 pairs at 2.91 Å, none at 3.10 Å and half of the Cr1–Cr1 pairs at 3.65 Å", "energy_meV_per_magnetic_atom": -10.3}, {"order": "parallel spins", "energy_meV_per_magnetic_atom": 0}]}, "ground_state": {"method": "r²SCAN+U", "program": "dft", "energy_above_hull_meV_per_atom": 81}, "notes_on_the_results": {"notes": ["By their coarse meshes of k-points, the list's energies can be several meV off.", "The lowest calculated mixture of competing phases rests on the fitted energy of Cr, with which that metal's compounds are usually off by 0.1 eV for each of its atoms, and seldom by over 0.3. Alloys and other metal-rich compounds of Cr are left out in r²SCAN+U, and one of them might lower the mixture.", "The magnetic order is undecided, since the states that were compared may fill their orbitals differently. The values are for the one that ends lowest. Spins are opposed in all of the Cr2–Cr2 pairs at 2.90 Å and in none at 3.10 Å. The spins form (001) layers 0.9 Å apart, two up and two down.", "This is the lowest state found from 12 collinear starts. The list's distances and energies, per Cr, are from rougher runs with fewer k-points, on the structure relaxed from parallel spins. With the two compared states relaxed and with the full k-points, this state lies 25 meV per Cr below parallel spins. The list leaves out further states, from −4.6 up.", "This order drops a symmetry axis through the Cr ions, whose partly filled d level can then take a filling of its orbitals that parallel spins may have missed. So its difference from parallel spins may not be a coupling of the spins, and the order is in doubt.", "In its magnetic order, a distortion shifts atoms by up to 0.03 Å, which is averaged out in the structure that is given.", "The electrons with a U may settle in several states, and this is the lowest that a search found in this cell."]}}